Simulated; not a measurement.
{"material": "amorphous Ge₄₅Ga₁₆Se₃₉", "nominal_atomic_percent": {"Ga": 16.0, "Ge": 45.0, "Se": 39.0}, "how_its_cells_were_made": "A learned potential (a NEP) cooled 6 melts of about 100 atoms (starting temperature 1200 K) at 0.7 K/ps, under 0.3 GPa, and another, PET-MAD, annealed them. VASP, in r²SCAN+rVV10 without spin, then relaxed each glass's atoms and volume at 0 K. The melts were cooled under a load, which was chosen to bring six trial glasses near their measured densities. So fast a quench leaves more disorder than a real glass has, and the composition may really crystallise or unmix.", "cell": "Number 1 of 6. One cell's values scatter about the glass's.", "atoms_in_the_cell": {"Ga": 16, "Ge": 45, "Se": 39}, "structure": {"method": "A learned potential's quench, last relaxed in r²SCAN+rVV10 by our DFT code.", "cubic_cell_side_angstrom": 13.565, "positions_angstrom": {"Ga": [[11.7, 1.3, 1.91], [9.68, 7.39, 6.54], [12.74, 13.2, 10.32], [12.74, 7.54, 3.87], [8.82, 2.97, 6.63], [12.28, 2.07, 7.26], [5.98, 7.25, 11.4], [0.94, 2.41, 13.49], [11.61, 10.56, 3.58], [9.59, 13.43, 13.06], [2.5, 2.98, 8.44], [6.05, 5.09, 8.27], [1.39, 10.26, 5.2], [8.27, 3.27, 2.75], [0.3, 6.61, 7.38], [5.45, 2.75, 5.51]], "Ge": [[0.12, 9.55, 8.62], [0.7, 0.19, 12.18], [7.19, 10.59, 6.67], [2.14, 8.16, 11.65], [8.36, 12.45, 7.9], [5.21, 0.52, 2.59], [13.12, 9.39, 2.03], [11.42, 6.14, 7.74], [12.4, 8.55, 13.41], [1.83, 8.72, 1.81], [7.04, 11.33, 4.29], [7.56, 1.01, 2.16], [10.47, 11.17, 8.35], [5.26, 7.63, 0.11], [9.92, 8.74, 2.91], [3.42, 7.44, 9.6], [10.56, 7.35, 0.9], [3.34, 4.57, 2.45], [8.99, 8.44, 12.95], [1.37, 12.92, 7.16], [9.04, 0.58, 6.19], [2.94, 6.45, 4.8], [2.56, 12.2, 11.42], [10.75, 12.75, 2.92], [4.12, 11.43, 13.19], [5.47, 6.03, 1.94], [5.63, 8.57, 7.27], [12.65, 3.94, 10.47], [7.51, 9.32, 2.89], [0.38, 6.72, 12.71], [10.76, 4.84, 0.42], [8.57, 13.23, 3.93], [4.32, 1.76, 12.54], [7.19, 0.3, 13.3], [3.69, 0.06, 0.71], [10.81, 9.8, 11.88], [13.02, 4.34, 12.89], [3.38, 9.13, 13.56], [1.54, 13.05, 1.95], [2.64, 7.54, 7.19], [6.98, 9.27, 0.49], [6.16, 1.51, 8.91], [3.9, 1.65, 10.03], [12.88, 11.93, 8.21], [8.51, 4.42, 12.65]], "Se": [[11.0, 5.57, 10.01], [1.1, 1.89, 6.76], [5.24, 9.06, 9.82], [7.73, 3.45, 8.83], [7.76, 5.26, 1.37], [7.42, 4.12, 4.98], [3.09, 3.66, 13.43], [10.77, 9.07, 9.56], [1.04, 10.17, 10.89], [1.33, 12.56, 4.7], [3.58, 12.92, 9.37], [0.53, 5.74, 4.96], [0.54, 1.8, 2.28], [2.95, 8.87, 3.93], [9.48, 9.8, 6.27], [4.83, 12.04, 3.8], [1.41, 6.37, 1.36], [11.33, 1.51, 13.12], [11.07, 4.04, 6.4], [4.73, 5.42, 10.31], [10.28, 6.73, 4.26], [6.57, 2.58, 12.32], [7.55, 13.43, 9.9], [5.79, 0.71, 6.67], [1.04, 4.8, 9.24], [3.91, 2.28, 3.75], [8.31, 6.76, 11.34], [9.8, 11.53, 1.04], [10.55, 12.12, 11.14], [0.05, 12.12, 0.26], [6.42, 11.04, 12.56], [10.76, 3.59, 2.64], [12.71, 9.45, 5.57], [11.43, 0.36, 5.87], [6.21, 7.47, 3.78], [4.17, 4.32, 6.92], [7.46, 6.98, 7.71], [11.63, 1.87, 9.59], [2.44, 9.99, 7.4]]}}, "density": {"method": "The volume that VASP's r²SCAN+rVV10 gave after the learned potential's quench.", "known_error": "It was about 4% under the measured density in 32 chalcogenide glasses and films.", "g_per_cm3": 4.97}, "thermal_conductivity": {"method": "Calculated by the harmonic theory of Allen and Feldman, in r²SCAN+rVV10 without spin, by our plane-wave PAW DFT code. That relaxed the cell's atoms again at its volume, to 0.003 eV/Å, and found its force constants by perturbation theory, at 420 eV and Γ. They were interpolated to 4×4×4 wavevectors. The long-ranged forces of the Born charges are left out in this cell, and the levels there are smeared by 0.05 eV. A mode's diffusivity sums its couplings to the others by the heat flux, and we gave that sum's delta function a Gaussian's standard deviation of 0.49 meV, which is four spacings of the lower half of the modes. The modes have Bose–Einstein statistics, and the structure is frozen at every temperature. Anharmonicity, the long free paths of sound waves, any electrons' heat and a film's interfaces are left out.", "known_error": "It usually reads low, and it failed its check on changes. For about 35 chalcogenide glasses and films at room temperature, it gave a median of about 0.75 of the measured value, and 0.6 to 1.15 for eight in ten. Most bulk selenides read about 0.7, as did Ge₂Sb₂Te₅, the best-measured film, while one laboratory's films and two Te-rich glasses mostly read high. It followed the changes among bulk Ge–Ga–Se glasses, but among like tellurides it did worse than assuming none. Other temperatures are unchecked, and many such glasses soften or crystallise below 600 K.", "at_300_k_w_per_m_k": 0.262, "along_x_y_and_z_at_300_k_w_per_m_k": [0.276, 0.259, 0.25], "by_temperature_w_per_m_k": {"100 K": 0.224, "150 K": 0.245, "200 K": 0.255, "250 K": 0.259, "300 K": 0.262, "400 K": 0.265, "500 K": 0.266, "600 K": 0.267}, "notes_on_the_results": {"cautions": ["Its response to a field was very uneven, or off by over 10% by the program's estimate, so it was run again without the field."]}}, "run_times": ["r²SCAN+rVV10 relaxation, perturbation theory with a field and Allen–Feldman sums in our DFT code (100 atoms): 3,133 s on 16 vCPUs (AMD EPYC).", "r²SCAN+rVV10 relaxation, perturbation theory and Allen–Feldman sums in our DFT code (100 atoms): 2,938 s on 16 vCPUs (AMD EPYC)."]}